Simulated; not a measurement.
{"formula": "PaCo2Ni", "space_group": "P4/mmm", "property": "electric field gradients and quadrupole couplings", "method": {"name": "r²SCAN", "program": "our DFT code", "known_error": "In our tests on 74 crystals, none a known magnet or with a U, 83 quadrupole couplings lay typically 10% from the measured ones, but small ones can be far off, and in four salts with nearly degenerate d orbitals Fe's Mössbauer splittings were mostly 1.6 to 3 times too large."}, "notes": ["The gradients are for atoms at rest. Vzz is the tensor's principal value of largest size. A coupling is the size of eQVzz/h, for the isotope's tabulated quadrupole moment Q (Stone, IAEA, INDC(NDS)-0833, 2021).", "Spin–orbit coupling is left out, which can move the gradients at and beside Pa. In our tests it moved some heavy elements' by next to nothing, and Bi's in Bi₂Se₃ by over half.", "The gradient at Ni is less sure than the known error says. In our repeats of gradients over 0.3 × 10²¹ V/m² that passed our other checks, our DFT code's and VASP's sizes differed by over a quarter at 17 of 48 sites of Ni and 12 of 44 of Ir, against 4% of all others.", "The gradients are those of the magnetic state, whose order, uneven filling of the orbitals or slight distortion can give a site a gradient or an asymmetry that the structure's symmetry forbids. Where it makes a site's atoms differ, the largest is given. An NQR line leaves out the hyperfine field of that order, which would split it.", "The remaining notes are on the crystal's structure and ground state.", "Few compounds of Pa have been made, so a missing competing phase is likelier than usual.", "r²SCAN puts the magnetic metals Cr, Fe and Co too low in energy beside many of their compounds, so one that has been made can seem unstable, most of all where that element is among its competing phases.", "DFT can miss strong correlation in the 5f bands of protactinium, so the real states at the Fermi level may be quite different.", "r²SCAN can give a metal moments that are too large, or that the real one lacks, and can choose the wrong order."], "caution": "Some of these results are doubtful; see the notes after them.", "structure": {"cell": {"a": 3.846, "c": 3.681}, "sites": [["Pa", "1a", 0, 0, 0], ["Co", "2e", 0, 0.5, 0.5], ["Ni", "1c", 0.5, 0.5, 0]], "relaxed_in": "r²SCAN", "starting_structure": "a calculated one from the Open Quantum Materials Database"}, "values": {"sites": {"Pa": {"Vzz_1e21_V_per_m2": null}, "Co": {"Vzz_1e21_V_per_m2": -3.18, "asymmetry": 0.6, "Vzz_axis": "at right angles to c", "isotope": "59Co", "quadrupole_coupling_size_MHz": 32.3, "highest_NQR_line_MHz": 6.66}, "Ni": {"Vzz_1e21_V_per_m2": -4.73, "asymmetry": 0.0, "isotope": "61Ni", "quadrupole_coupling_size_MHz": 18.5, "highest_NQR_line_MHz": 9.27}}}, "ground_state": {"method": "r²SCAN", "program": "our DFT code", "energy_above_hull_meV_per_atom": 39, "magnetic_order": "ferrimagnetic"}, "notes_on_the_results": {"notes": ["In 10²¹ V/m², Vzz comes out as +16.1 (asymmetry 0.00) at Pa. That isn't given as a value, since the f shell may be partly filled, and this calculation can't be relied on for which of its orbitals are filled.", "By Löwdin's projections, Co's d orbitals hold 7.90 electrons, and dxy + dx²−y² − (dxz + dyz)/2 − dz² is +0.05, with z along the axis of Vzz. These counts move charge from anions to cations, so they compare only between sites with like neighbours, and to about 0.03 electron. A positive imbalance makes Vzz more positive, but uneven p orbitals, which aren't counted, often outweigh it.", "At Ni, a coarser mesh of k-points may change the gradient by up to a quarter, or by 0.04 × 10²¹ V/m² where it is small."]}, "run_times": {"this_property": ["Our DFT code, r²SCAN single point with electric field gradients, 2 runs (4 atoms, spin-polarised): 72 s (7,128 k-points) and 3.8 min (18,522 k-points) on 16 vCPUs (Intel Xeon).", "Our DFT code, r²SCAN single point (4 atoms, 3,744 k-points, spin-polarised): 2.1 min on 4 vCPUs (Intel Xeon).", "Together these used 89 vCPU-minutes."]}}